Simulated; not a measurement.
{"formula": "YRuO3", "space_group": "Pnma", "property": "magnetic ground state among collinear orders", "method": {"name": "r²SCAN", "program": "dft", "known_error": "On insulators without a U in our tests, it told rightly whether a magnet has a net moment or is an antiferromagnet in 124 of 135, missed measured ordered moments by 0.4 μB on average, and gave an order to 9 of 22 that really have none."}, "notes": ["The moments are spins alone, and a site's is that within a sphere whose radius is about 0.4 of its atom's shortest bond. That holds only a third to three quarters of a 4d or 5d ion's spin.", "A label such as O2 counts that element's sites, in the structure's order."], "caution": "Some of these results are doubtful; see the notes after them.", "structure": {"cell": {"a": 5.897, "b": 7.504, "c": 5.168}, "sites": [["Y", "4c", 0.0809, 0.25, 0.4678], ["Ru", "4a", 0, 0, 0], ["O", "4c", 0.4403, 0.25, 0.6303], ["O", "8d", 0.1877, 0.5583, 0.6774]], "relaxed_in": "r²SCAN", "starting_structure": "a calculated one from the Materials Cloud three-dimensional crystals database, as copied in the data set Massive Atomic Diversity"}, "values": {"magnetic_order": "antiferromagnetic", "kind_of_order_is_decided_in_this_method": true, "net_moment_μB_per_formula_unit": 0.0, "site_moments_μB": {"Ru": [0.58, -0.58], "O2": [0.06, -0.06]}, "list_of_orders": [{"order": "the ground state's order (spins opposed in all of the Ru–Ru pairs at 3.77 Å, none at 3.91 Å and none at 5.17 Å)", "energy_meV_per_magnetic_atom": -2.9}, {"order": "parallel spins", "energy_meV_per_magnetic_atom": 0}, {"order": "spins opposed in half of the Ru–Ru pairs at 3.77 Å, none at 3.91 Å and none at 5.17 Å", "energy_meV_per_magnetic_atom": 1.0}, {"order": "spins opposed in all of the Ru–Ru pairs at 3.77 Å, half at 3.91 Å and none at 5.17 Å", "energy_meV_per_magnetic_atom": 1.3}, {"order": "spins opposed in all of the Ru–Ru pairs at 3.77 Å, all at 3.91 Å and none at 5.17 Å", "energy_meV_per_magnetic_atom": 14.5}]}, "ground_state": {"method": "r²SCAN", "program": "dft", "energy_above_hull_meV_per_atom": 76}, "notes_on_the_results": {"notes": ["By their coarse meshes of k-points, the list's energies can be several meV off.", "Spins are opposed in all of the Ru–Ru pairs at 3.75 Å and in none at 3.92 Å. The spins form alternating (010) layers, 3.8 Å apart. The pairs that O bridges at over 140° are Ru–O–Ru at 3.92 Å (142°), all parallel.", "This is the lowest state found from 18 collinear starts. The list's distances and energies, per Ru, are from rougher runs with fewer k-points, on the structure relaxed from parallel spins. With the two compared states relaxed and with the full k-points, this state lies 8.6 meV per Ru below parallel spins. The list leaves out further states, from +2.2 up. In the list, the states at 0 and +1.0 are metals.", "Without a U, the gap in r²SCAN of a compound with moments on an open d shell can be several times too narrow.", "The ground state leaves out spin–orbit coupling, which is strong on Ru, and can change or remove the moments, and with them the order and any gap."]}}